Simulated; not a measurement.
{"formula": "Cu6AuGe2", "space_group": "Immm", "property": "electric field gradients and quadrupole couplings", "method": {"name": "r²SCAN", "program": "dft", "known_error": "These runs use's own PAW data, which differ from the ground state's."}, "notes": ["The gradients are for atoms at rest. Vzz is the tensor's principal value of largest size. A coupling is the size of eQVzz/h, for the isotope's tabulated quadrupole moment Q (Stone, IAEA, INDC(NDS)-0833, 2021). A site's number counts its element's sites in the structure's order.", "Spin–orbit coupling is left out, which can move the gradients at and beside Au. In our tests it moved some heavy elements' by next to nothing, and Bi's in Bi₂Se₃ by over half."], "caution": "Some of these results are doubtful; see the notes after them.", "structure": {"cell": {"a": 2.755, "b": 7.054, "c": 12.4}, "sites": [["Cu", "4g", 0, 0.3298, 0], ["Cu", "8l", 0, 0.1751, 0.174], ["Au", "2b", 0, 0.5, 0.5], ["Ge", "4i", 0, 0, 0.3475]], "relaxed_in": "r²SCAN", "starting_structure": "a calculated one from the Alexandria database"}, "values": {"sites": {"Cu1": {"Vzz_1e21_V_per_m2": -2.91, "asymmetry": 0.41, "isotope": "63Cu", "quadrupole_coupling_size_MHz": 15.5, "highest_NQR_line_MHz": 7.97}, "Cu2": {"Vzz_1e21_V_per_m2": -2.12, "asymmetry": 0.22, "isotope": "63Cu", "quadrupole_coupling_size_MHz": 11.3, "highest_NQR_line_MHz": 5.67}, "Au": {"Vzz_1e21_V_per_m2": -14.6, "asymmetry": 0.33, "Vzz_axis": "along a (towards a neighbouring Au)", "isotope": "197Au", "quadrupole_coupling_size_MHz": 194, "highest_NQR_line_MHz": 98.5}, "Ge": {"Vzz_1e21_V_per_m2": 7.91, "asymmetry": 0.29, "isotope": "73Ge", "quadrupole_coupling_size_MHz": 37.5, "highest_NQR_line_MHz": 6.2}}}, "ground_state": {"method": "r²SCAN", "program": "dft", "energy_above_hull_meV_per_atom": 116, "magnetic_order": "none"}, "notes_on_the_results": {"notes": ["By Löwdin's projections in the DFT code, Au's d orbitals hold 9.73 electrons, and dxy + dx²−y² − (dxz + dyz)/2 − dz² is +0.03, with z along the axis of Vzz. These counts move charge from anions to cations, so they compare only between sites with like neighbours, and to about 0.03 electron. A positive imbalance makes Vzz more positive, but uneven p orbitals, which aren't counted, often outweigh it.", "The gradient at Au is less sure than the known error says. Those of linear gold(I) were 11 to 38% too small, and those of square-planar gold(III) up to 1.9 mm/s off, most of all where the measured one is near zero.", "At Cu1, Cu2 and Ge, a coarser mesh of k-points may change the gradient by up to a quarter, or by 0.04 × 10²¹ V/m² where it is small."]}, "run_times": {"this_property": ["r²SCAN single point with electric field gradients (9 atoms, 3,888 k-points): 33 s on 16 vCPUs (Intel Xeon).", "r²SCAN single point with electric field gradients on a coarser k-mesh as a check (9 atoms, 1,568 k-points): 1.7 min on 4 vCPUs (Intel Xeon).", "r²SCAN single point (9 atoms, 768 k-points): 64 s on 4 vCPUs (Intel Xeon).", "Together these used 20 vCPU-minutes."]}}